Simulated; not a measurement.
{"material": "YBi", "space_group": "Fm-3m (225)", "method": "Plane-wave PAW DFT in our DFT code, on a perfect, fully ordered crystal, which may really be disordered, or stable only at another pressure or temperature. The main method, r²SCAN, relaxed it at 0 K within its space group, and searched its primitive cell for a lower electronic or magnetic state. Its Fermi surface is in r²SCAN, PBEsol, LAK (the meta-GGA of Lebeda, Aschebrock and Kümmel), HSE06 and r²SCAN with spin–orbit coupling, all from that structure and any moments, with no further search. Spin–orbit coupling is left out unless it's named. The interpolated bands were cut into sheets at a row of energies, for a thermal mean at 295 K, and Chambers's formula was summed over the electrons' semiclassical orbits on them, without magnetic breakdown. Except in any section on phonons, the scattering isn't calculated. Every state is assumed to have either the same mean free path λ or the same relaxation time, whose size then cancels from the weak-field Hall coefficient.", "definitions": "The Hall tensor R is that of E = (R B) × J, and is negative for electrons. Its mean is a third of its trace. The Hall density is 1/|eR|, from that mean, and counts the carriers only for a single round pocket. ρλ is the resistivity times an equal path, and its mean is that of the mean conductivity. The Hall mobility is the size of the mean R over the mean resistivity, so in an anisotropic metal it mixes directions. It's left out where the anisotropy is extreme, or puts it above the mobility for every choice of axes. The ballistic conductance is per area of the named plane. x lies along a, y in the plane of a and b, and z at right angles to both.", "tests": "Our tests, as shares of a Hall tensor's largest component (or of 0.5e-10 m³/C, if that is more), for assumed scattering: in the main method, finer meshes and sheets moved about 4,000 metals' tensors at 0 K by a median 0.3%, about one in 100 by over 10%, and the worst by 56%. Our own sum over the triangles stands in for the orbits where the usual sheets failed, where ρλ differs over tenfold between directions, or where the tensors at 0 and 295 K lie very far apart. In PBEsol, VASP with BoltzTraP2 repeated 131 cells of up to 8 atoms within a median 2.5% for equal paths and 5% for equal times, though a tenth were over about 20% off, and the worst 73%. The finer settings moved the mean transverse magnetoresistance at 100 T nm by a median 0.3% of itself and up to 20%, where it's over 0.001%. HSE06's k-mesh is twice as coarse as the others', and neither it nor the phonons' meshes were tested.", "lab_check": "Our Hall coefficients missed their lab check, which was fixed beforehand for equal paths. In 15 nonmagnetic compounds at room temperature, two of them silicides and none an aluminide, the main method's differed from the measured ones by a median 59%, with one sign wrong, and 5 of 14 elements' signs were wrong too. For equal times the compounds' differed by 57%, with no sign wrong. With the phonons' own scattering they differed by 39%, with no sign wrong, in the 14 that gave a value. Most of the measurements are of films or were read off figures, and three doubtful ones were left out. Other studies of three of our worst misses, which we looked for only afterwards, differ from those used by up to tenfold and lie nearer to ours, so these figures may overstate our errors up to twofold.", "series": ["Crystals in Fm-3m with 1 Bi and 1 X in the primitive cell: Hall coefficients", "Crystals in Fm-3m with 1 Y and 1 X in the primitive cell: Hall coefficients"], "doubts": ["Dispersion may matter to its structure, and was left out, so any weakly bound layers or chains may lie too far apart.", "Some of these results are doubtful; see the notes after them."], "with_the_phonons'_scattering": {"method": "The linearised Boltzmann equation was solved at 295 K, at each functional's own 0 K lattice and without spin–orbit coupling, with harmonic phonons and their couplings from density-functional perturbation theory. It leaves out thermal expansion, anharmonicity, defects and all other scattering. The mean free path is ρλ over the resistivity, averaged over three axes.", "by_method": {"r²SCAN": {"Hall_coefficient_1e-10_m3_C": 10.5, "resistivity_uohm_cm": 27.7, "mean_free_path_nm": 28.9, "Hall_mobility_cm2_V_s": 38.0, "cell_lengths_A": [6.323, 6.323, 6.323]}, "PBEsol": {"Hall_coefficient_1e-10_m3_C": 11.5, "resistivity_uohm_cm": 20.1, "mean_free_path_nm": 25.7, "Hall_mobility_cm2_V_s": 57.0, "cell_lengths_A": [6.239, 6.239, 6.239]}, "RPBE": {"Hall_coefficient_1e-10_m3_C": 13.4, "resistivity_uohm_cm": 26.3, "mean_free_path_nm": 24.6, "Hall_mobility_cm2_V_s": 51.0, "cell_lengths_A": [6.395, 6.395, 6.395]}}, "the_resistivity's_lab_check": "This method missed its lab check. At room temperature the main method differed from the measured phonon-limited resistivities of 10 compounds by a factor of 1.6 on average (7 too low). Studies of one compound can differ by 70%. It differed from 16 less certain values, most of which include defects' resistance, by a factor of 1.9 on average (15 too low)."}, "Hall_coefficient_at_295_K_for_assumed_scattering_1e-10_m3_C": {"r²SCAN": {"equal_mean_free_paths": -12.1, "equal_relaxation_times": 18.2}, "PBEsol": {"equal_mean_free_paths": -8.03, "equal_relaxation_times": 6.72}, "LAK": {"equal_mean_free_paths": -9.79, "equal_relaxation_times": 11.8}, "HSE06": {"equal_mean_free_paths": -13.6, "equal_relaxation_times": 20.3}, "r²SCAN with spin–orbit coupling": {"equal_mean_free_paths": -13.5, "equal_relaxation_times": 4.36}}, "its_mean_for_equal_paths": {"sign": "All 5 methods with a value have it negative, though they share that assumption.", "range_across_methods_1e-10_m3_C": 5.57, "as_percent_of_their_mean_size": 49.0, "equal_times_give_the_opposite_sign_in": ["r²SCAN", "PBEsol", "LAK", "HSE06", "r²SCAN with spin–orbit coupling"]}, "by_band_in_r²SCAN_for_equal_paths": {"about": "The bands near the Fermi level, upwards in energy, but for those with next to no part. Two that a screw axis sticks together on a face of the zone count as one.", "bands": [{"percent_of_the_conductivity": 6.8, "part_of_the_mean_Hall_coefficient_1e-10_m3_C": 8.17}, {"percent_of_the_conductivity": 17.7, "part_of_the_mean_Hall_coefficient_1e-10_m3_C": 13.8}, {"percent_of_the_conductivity": 20.4, "part_of_the_mean_Hall_coefficient_1e-10_m3_C": 14.3}, {"percent_of_the_conductivity": 55.1, "part_of_the_mean_Hall_coefficient_1e-10_m3_C": -48.3}]}, "magnetoresistance": {"about": "The rise of the resistivity in a field, in % and to no finer than 0.001, for equal paths. It depends only on the field times the path. A mean is over fields and currents along x, y and z. These values have no lab check.", "transverse_mean": {"r²SCAN": {"100 T nm": 1.8, "1000 T nm": 100.0}, "PBEsol": {"100 T nm": 1.4, "1000 T nm": 78.0}, "LAK": {"100 T nm": 1.6, "1000 T nm": 89.0}, "HSE06": {"100 T nm": 1.9, "1000 T nm": 110.0}, "r²SCAN with spin–orbit coupling": {"100 T nm": 1.2, "1000 T nm": 72.0}}, "longitudinal_mean": {"r²SCAN": {"100 T nm": 0.11, "1000 T nm": 1.7}, "PBEsol": {"100 T nm": 0.12, "1000 T nm": 2.1}, "LAK": {"100 T nm": 0.1, "1000 T nm": 1.7}, "HSE06": {"100 T nm": 0.12, "1000 T nm": 1.6}, "r²SCAN with spin–orbit coupling": {"100 T nm": 0.07, "1000 T nm": 1.8}}}, "Fermi_surface": {"r²SCAN": {"rho_lambda_1e-16_ohm_m2": 80.2, "mean_speed_1e5_m_s": 7.02, "ballistic_conductance_1e15_S_m2": {"(001)": 0.0912, "(110)": 0.093, "(111)": 0.0947}}, "PBEsol": {"rho_lambda_1e-16_ohm_m2": 56.7, "mean_speed_1e5_m_s": 7.18, "ballistic_conductance_1e15_S_m2": {"(001)": 0.127, "(110)": 0.131, "(111)": 0.134}}, "LAK": {"rho_lambda_1e-16_ohm_m2": 67.5, "mean_speed_1e5_m_s": 7.37, "ballistic_conductance_1e15_S_m2": {"(001)": 0.108, "(110)": 0.11, "(111)": 0.113}}, "HSE06": {"rho_lambda_1e-16_ohm_m2": 86.9, "mean_speed_1e5_m_s": 7.48, "ballistic_conductance_1e15_S_m2": {"(001)": 0.0843, "(110)": 0.0859, "(111)": 0.0874}}, "r²SCAN with spin–orbit coupling": {"rho_lambda_1e-16_ohm_m2": 60.0, "mean_speed_1e5_m_s": 7.28, "ballistic_conductance_1e15_S_m2": {"(001)": 0.121, "(110)": 0.124, "(111)": 0.127}}}, "at_0_K": {"Hall_coefficient_1e-10_m3_C": {"r²SCAN": {"equal_mean_free_paths": -12.4, "equal_relaxation_times": 18.1}, "PBEsol": {"equal_mean_free_paths": -8.17, "equal_relaxation_times": 6.69}, "LAK": {"equal_mean_free_paths": -9.99, "equal_relaxation_times": 11.7}, "HSE06": {"equal_mean_free_paths": -14.0, "equal_relaxation_times": 20.2}, "r²SCAN with spin–orbit coupling": {"equal_mean_free_paths": -13.6, "equal_relaxation_times": 4.31}}, "largest_change_of_a_component_with_finer_meshes_and_sheets_in_r²SCAN": {"equal_mean_free_paths": {"1e-10_m3_C": 0.024, "percent_of_the_largest_component": 0.2}, "equal_relaxation_times": {"1e-10_m3_C": 0.015, "percent_of_the_largest_component": 0.1}}}, "copper_calculated_likewise": {"Hall_coefficient_at_295_K_1e-10_m3_C": {"with_the_phonons'_scattering": {"r²SCAN": -0.399, "PBEsol": -0.389, "RPBE": -0.477}, "equal_mean_free_paths": {"r²SCAN": -0.357, "PBEsol": -0.358, "LAK": -0.35, "HSE06": -0.375}, "equal_relaxation_times": {"r²SCAN": -0.452, "PBEsol": -0.453, "LAK": -0.444, "HSE06": -0.472}}, "transverse_magnetoresistance_at_100_T_nm_percent": {"r²SCAN": 0.027, "PBEsol": 0.027, "LAK": 0.027, "HSE06": 0.028}}, "structure_in_r²SCAN": {"conventional_cell": {"lengths_A": [6.3228, 6.3228, 6.3228], "angles_deg": [90.0, 90.0, 90.0]}, "primitive_vectors_A": [[0.0, 3.1614, 3.1614], [3.1614, 0.0, 3.1614], [3.1614, 3.1614, 0.0]], "fractional_sites": [["Y", 0.0, 0.0, 0.0], ["Bi", 0.5, 0.5, 0.5]]}, "notes_on_the_results": {"doubts": ["The mean Hall coefficient's sign depends on the scattering: r²SCAN's for equal paths is the opposite of that for equal times and the phonons' own scattering in r²SCAN, PBEsol and RPBE, and so may be wrong.", "In r²SCAN its bands' parts of the mean Hall coefficient for equal paths nearly cancel, so unequal scattering could change even its sign."]}, "run_times": ["r²SCAN relaxation of the crystal, with a search for lower electronic states, in our DFT code (2 atoms): 27 s on 32 vCPUs (AMD EPYC).", "r²SCAN Fermi sheets at 295 K, with their orbits in a magnetic field, in our DFT code (2 atoms): 20 s on 16 vCPUs (AMD EPYC).", "r²SCAN Fermi sheets at 0 K, with their orbits in a magnetic field, in our DFT code, 2 runs (2 atoms): 11 to 17 s each on 16 vCPUs (Intel Xeon).", "PBEsol Fermi sheets at 295 K, with their orbits in a magnetic field, in our DFT code (2 atoms): 15 s on 16 vCPUs (AMD EPYC).", "PBEsol Fermi sheets at 0 K, with their orbits in a magnetic field, in our DFT code (2 atoms): 5 s on 16 vCPUs (AMD EPYC).", "LAK Fermi sheets at 295 K, with their orbits in a magnetic field, in our DFT code (2 atoms): 12 s on 16 vCPUs (Intel Xeon).", "LAK Fermi sheets at 0 K, with their orbits in a magnetic field, in our DFT code (2 atoms): 17 s on 16 vCPUs (Intel Xeon).", "HSE06 Fermi sheets at 295 K, with their orbits in a magnetic field, in our DFT code (2 atoms): 13 s on 16 vCPUs (AMD EPYC).", "HSE06 Fermi sheets at 0 K, with their orbits in a magnetic field, in our DFT code (2 atoms): 13 s on 16 vCPUs (AMD EPYC).", "r²SCAN with spin–orbit coupling Fermi sheets at 295 K, with their orbits in a magnetic field, in our DFT code (2 atoms): 16 s on 16 vCPUs (AMD EPYC).", "r²SCAN with spin–orbit coupling Fermi sheets at 0 K, with their orbits in a magnetic field, in our DFT code (2 atoms): 9 s on 16 vCPUs (AMD EPYC).", "r²SCAN phonons and their Hall coefficient, in our DFT code (2 atoms): 1,604 s on 32 vCPUs (AMD EPYC 9755).", "PBEsol relaxation of the crystal, with a search for lower electronic states, in our DFT code (2 atoms): 30 s on 32 vCPUs (Intel Xeon).", "PBEsol phonons and their Hall coefficient, in our DFT code (2 atoms): 263 s on 32 vCPUs (AMD EPYC).", "RPBE relaxation of the crystal, with a search for lower electronic states, in our DFT code (2 atoms): 52 s on 32 vCPUs (Intel Xeon).", "RPBE phonons and their Hall coefficient, in our DFT code (2 atoms): 560 s on 32 vCPUs (Intel Xeon)."]}